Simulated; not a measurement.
{"formula": "C12H16N2O", "space_group": "P-1", "property": "electric field gradients and quadrupole couplings", "method": {"name": "r²SCAN+rVV10", "program": "dft", "known_error": "In our tests on 74 crystals, 83 quadrupole couplings of various elements lay typically 10% from the measured ones, and within 25% four times in five, though small ones can be far off."}, "notes": ["The gradients are for atoms at rest. Vzz is the tensor's principal value of largest size. A coupling is the size of eQVzz/h, for the isotope's tabulated quadrupole moment Q (Stone, IAEA, INDC(NDS)-0833, 2021). A site's number counts its element's sites in the structure's order.", "Our tests had no ²H, and no ¹⁴N in a molecule. Where water or a CH₃, NH₃ or NH₄ group turns, a measured coupling is an average, and can be far smaller.", "The remaining notes are on the crystal's structure and ground state.", "In a crystal of molecules, the gap in r²SCAN+rVV10 was typically 35 to 45% narrower than by G₀W₀ in our tests."], "caution": "Some of these results are doubtful; see the notes after them.", "structure": {"cell": {"a": 5.443, "b": 10.053, "c": 10.087, "alpha": 82.5, "beta": 77.35, "gamma": 88.14}, "sites": [["C", "2i", 0.0183, 0.3373, 0.3172], ["C", "2i", -0.0101, 0.2809, 0.809], ["C", "2i", 0.0672, 0.3438, 0.9073], ["C", "2i", 0.1422, 0.8725, 0.3835], ["C", "2i", 0.1366, 0.2887, 0.6752], ["C", "2i", 0.2264, 0.242, 0.3372], ["C", "2i", 0.2754, 0.9552, 0.8883], ["C", "2i", 0.2909, 0.4158, 0.8758], ["C", "2i", 0.3607, 0.3629, 0.6432], ["C", "2i", 0.3903, 0.1965, 0.2264], ["C", "2i", 0.4232, 0.9037, 0.7606], ["C", "2i", 0.4354, 0.425, 0.7427], ["H", "2i", -0.0041, 0.4135, 0.3867], ["H", "2i", -0.0501, 0.3355, 1.01], ["H", "2i", 0.0523, 0.3858, 0.212], ["H", "2i", 0.0857, 0.9598, 0.3198], ["H", "2i", 0.0769, 0.9295, 0.9019], ["H", "2i", 0.1842, 0.7747, 0.1637], ["H", "2i", 0.1607, 0.7164, 0.6609], ["H", "2i", 0.1822, 0.9037, 0.4759], ["H", "2i", 0.3138, 0.8283, 0.3289], ["H", "2i", 0.2849, 0.0647, 0.875], ["H", "2i", 0.3733, 0.1252, 0.4822], ["H", "2i", 0.3408, 0.9148, 0.9801], ["H", "2i", 0.3641, 0.2354, 0.1251], ["H", "2i", 0.3501, 0.465, 0.9529], ["H", "2i", 0.3898, 0.5193, 0.2841], ["H", "2i", 0.4766, 0.3704, 0.5404], ["O", "2i", 0.3763, 0.9523, 0.6479], ["N", "2i", 0.056, 0.2283, 0.5757], ["N", "2i", 0.2455, 0.1996, 0.4662]], "relaxed_in": "r²SCAN+rVV10", "starting_structure": "a measured one from the Crystallography Open Database"}, "values": {"sites": {"C1": {"Vzz_1e21_V_per_m2": 0.99, "asymmetry": 0.38}, "C2": {"Vzz_1e21_V_per_m2": 1.9, "asymmetry": 0.35}, "C3": {"Vzz_1e21_V_per_m2": 2.99, "asymmetry": 0.17}, "C4": {"Vzz_1e21_V_per_m2": 3.36, "asymmetry": 0.1}, "C5": {"Vzz_1e21_V_per_m2": -2.85, "asymmetry": 0.56}, "C6": {"Vzz_1e21_V_per_m2": 3.77, "asymmetry": 0.82}, "C7": {"Vzz_1e21_V_per_m2": 0.34, "asymmetry": 0.81}, "C8": {"Vzz_1e21_V_per_m2": 2.16, "asymmetry": 0.26}, "C9": {"Vzz_1e21_V_per_m2": 1.95, "asymmetry": 0.35}, "C10": {"Vzz_1e21_V_per_m2": 0.23, "asymmetry": 0.66}, "C11": {"Vzz_1e21_V_per_m2": 4.35, "asymmetry": 0.37}, "C12": {"Vzz_1e21_V_per_m2": 3.05, "asymmetry": 0.13}, "H1": {"Vzz_1e21_V_per_m2": 2.81, "asymmetry": 0.03, "isotope": "2H", "quadrupole_coupling_size_MHz": 0.194, "highest_NQR_line_MHz": 0.147}, "H2": {"Vzz_1e21_V_per_m2": 2.87, "asymmetry": 0.06, "isotope": "2H", "quadrupole_coupling_size_MHz": 0.198, "highest_NQR_line_MHz": 0.152}, "H3": {"Vzz_1e21_V_per_m2": 2.84, "asymmetry": 0.03, "isotope": "2H", "quadrupole_coupling_size_MHz": 0.196, "highest_NQR_line_MHz": 0.149}, "H4": {"Vzz_1e21_V_per_m2": 2.66, "asymmetry": 0.06, "isotope": "2H", "quadrupole_coupling_size_MHz": 0.184, "highest_NQR_line_MHz": 0.141}, "H5": {"Vzz_1e21_V_per_m2": 2.78, "asymmetry": 0.02, "isotope": "2H", "quadrupole_coupling_size_MHz": 0.192, "highest_NQR_line_MHz": 0.145}, "H6": {"Vzz_1e21_V_per_m2": 2.97, "asymmetry": 0.09, "isotope": "2H", "quadrupole_coupling_size_MHz": 0.205, "highest_NQR_line_MHz": 0.159}, "H7": {"Vzz_1e21_V_per_m2": 2.73, "asymmetry": 0.02, "isotope": "2H", "quadrupole_coupling_size_MHz": 0.189, "highest_NQR_line_MHz": 0.143}, "H8": {"Vzz_1e21_V_per_m2": 2.69, "asymmetry": 0.08, "isotope": "2H", "quadrupole_coupling_size_MHz": 0.186, "highest_NQR_line_MHz": 0.143}, "H9": {"Vzz_1e21_V_per_m2": 2.76, "asymmetry": 0.06, "isotope": "2H", "quadrupole_coupling_size_MHz": 0.191, "highest_NQR_line_MHz": 0.146}, "H10": {"Vzz_1e21_V_per_m2": 2.77, "asymmetry": 0.03, "isotope": "2H", "quadrupole_coupling_size_MHz": 0.191, "highest_NQR_line_MHz": 0.145}, "H11": {"Vzz_1e21_V_per_m2": 2.96, "asymmetry": 0.16, "isotope": "2H", "quadrupole_coupling_size_MHz": 0.204, "highest_NQR_line_MHz": 0.161}, "H12": {"Vzz_1e21_V_per_m2": 2.86, "asymmetry": 0.03, "isotope": "2H", "quadrupole_coupling_size_MHz": 0.198, "highest_NQR_line_MHz": 0.15}, "H13": {"Vzz_1e21_V_per_m2": 2.94, "asymmetry": 0.14, "isotope": "2H", "quadrupole_coupling_size_MHz": 0.203, "highest_NQR_line_MHz": 0.159}, "H14": {"Vzz_1e21_V_per_m2": 2.95, "asymmetry": 0.07, "isotope": "2H", "quadrupole_coupling_size_MHz": 0.204, "highest_NQR_line_MHz": 0.157}, "H15": {"Vzz_1e21_V_per_m2": 2.92, "asymmetry": 0.06, "isotope": "2H", "quadrupole_coupling_size_MHz": 0.202, "highest_NQR_line_MHz": 0.154}, "H16": {"Vzz_1e21_V_per_m2": 2.89, "asymmetry": 0.07, "isotope": "2H", "quadrupole_coupling_size_MHz": 0.2, "highest_NQR_line_MHz": 0.154}, "O": {"Vzz_1e21_V_per_m2": -15.5, "asymmetry": 0.19, "isotope": "17O", "quadrupole_coupling_size_MHz": 9.59, "highest_NQR_line_MHz": 2.86}, "N1": {"Vzz_1e21_V_per_m2": -13.8, "asymmetry": 0.44, "Vzz_axis": "at 76° to its shortest bond (to C)", "isotope": "14N", "quadrupole_coupling_size_MHz": 6.84, "highest_NQR_line_MHz": 5.89}, "N2": {"Vzz_1e21_V_per_m2": -9.32, "asymmetry": 0.82, "Vzz_axis": "at 85° to the line to its nearest atom, an H", "isotope": "14N", "quadrupole_coupling_size_MHz": 4.61, "highest_NQR_line_MHz": 4.4}}}, "ground_state": {"method": "r²SCAN+rVV10", "program": "dft", "energy_above_hull_meV_per_atom": 179, "magnetic_order": "none"}, "notes_on_the_results": {"notes": ["By Löwdin's projections, N1's p orbital along the axis of Vzz holds 1.68 electrons, and the two across it 1.09 each on average; N2's p orbital along the axis of Vzz holds 1.60 electrons, and the two across it 1.17 each on average. These counts move charge from anions to cations, so they compare only between sites with like neighbours, and to about 0.03 electron. In our tests such counts followed large changes of a gradient, but not always those of about 10%.", "Where the asymmetry is near 1, Vzz's sign and axis say little.", "The remaining notes are on the crystal's structure and ground state.", "Its volume ends 7% smaller than in the measured structure from which it began. The calculation leaves out thermal and zero-point expansion."]}, "run_times": {"this_property": ["r²SCAN+rVV10 single point with electric field gradients (62 atoms, 84 k-points): 23 s on 16 vCPUs (AMD EPYC).", "r²SCAN+rVV10 single point (62 atoms, 84 k-points): 39 s on 16 vCPUs (AMD EPYC).", "Together these used 17 vCPU-minutes."]}}